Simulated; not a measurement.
{"formula": "CeRu4P12", "space_group": "Im-3", "property": "magnetic order and moments", "units": {"net spin moment": "μB per formula unit", "spin moment of Ce": "μB"}, "notes": ["An atom's calculated moment is the spin within a sphere whose radius is about 0.4 of its shortest bond. That isn't what is measured: in an ionic crystal it leaves out part of the ion's spin, a tenth in one test. So no difference from a measured moment is worked out.", "A ground state's magnetic order is among collinear orders.", "A ground state's net spin moment is of the spins alone.", "A ground state's spin moment of Ce is of the spin within an atomic sphere.", "A hybrid's magnetic order is among a few collinear orders from r²SCAN's search.", "The starting structure is a calculated one from the Materials Project, with 17 atoms in the primitive cell.", "Each ground state has the lowest of a few collinear magnetic orders, which needn't be the real crystal's.", "A method without structure_from relaxed the crystal itself. Its time sums all of its runs on this crystal, with any search of magnetic orders. A method with structure_from starts from that ground state, whose runs its time leaves out, and so does one with relaxed_again_from, which then relaxes the crystal by its own method. Runs on elements and free atoms, which many crystals share, are mostly left out too. Machines differ, so like runs' times can differ severalfold. K-points are counted before symmetry."], "caution": "Some of these results are doubtful; see the notes after them.", "calculated": {"the local density approximation": [{"method": "LDA", "program": "our DFT code", "values": {"magnetic order": "none", "net spin moment": 0.0, "spin moment of Ce": 0.0}, "vCPU_hours": 0.2, "longest_run": "Our DFT code, LDA single point (34 atoms, 32 k-points, spin-polarised, light settings): 41 s on 4 vCPUs (Intel Xeon)"}], "GGAs": [{"method": "AM05", "program": "VASP 6.6.1", "values": {"magnetic order": "none", "net spin moment": 0.0, "spin moment of Ce": 0.0}}, {"method": "BLYP", "program": "our DFT code", "qualified_as": {"net spin moment": "in its own antiferromagnetic order"}, "values": {"magnetic order": "antiferromagnetic", "net spin moment": 0.0, "spin moment of Ce": 0.32}, "vCPU_hours": 2.7, "longest_run": "Our DFT code, BLYP single point with band energies (34 atoms, 108 k-points, bands at 2 k-points, spin-polarised): 2.2 min on 16 vCPUs (AMD EPYC)"}, {"method": "PBE", "program": "VASP 6.6.1", "values": {"magnetic order": "none", "net spin moment": 0.0, "spin moment of Ce": 0.0}}, {"method": "PBE", "program": "our DFT code", "values": {"magnetic order": "none", "net spin moment": 0.0, "spin moment of Ce": 0.0}, "vCPU_hours": 0.2, "longest_run": "Our DFT code, PBE relaxation (17 atoms, 5×5×5 k-mesh, 5 steps): 31 s on 4 vCPUs (Intel Xeon)"}, {"method": "PBEsol", "program": "our DFT code", "values": {"magnetic order": "none", "net spin moment": 0.0, "spin moment of Ce": 0.0}, "vCPU_hours": 0.22, "longest_run": "Our DFT code, PBEsol single point (34 atoms, 3×3×3 k-mesh, spin-polarised, light settings): 36 s on 4 vCPUs (Intel Xeon)"}, {"method": "PBEsol", "program": "VASP 6.6.1", "values": {"magnetic order": "none", "net spin moment": 0.0, "spin moment of Ce": 0.0}}, {"method": "revPBE", "program": "our DFT code", "values": {"magnetic order": "none", "net spin moment": 0.0, "spin moment of Ce": 0.0}, "vCPU_hours": 0.35, "longest_run": "Our DFT code, revPBE relaxation (17 atoms, 5×5×5 k-mesh, 5 steps): 45 s on 4 vCPUs (Intel Xeon)"}, {"method": "RPBE", "program": "our DFT code", "values": {"magnetic order": "none", "net spin moment": 0.0, "spin moment of Ce": 0.0}, "vCPU_hours": 0.55, "longest_run": "Our DFT code, RPBE single point (34 atoms, 3×3×3 k-mesh, spin-polarised, light settings): 52 s on 16 vCPUs (AMD EPYC)"}], "GGAs with dispersion forces": [{"method": "BEEF-vdW", "program": "VASP 6.6.1", "qualified_as": {"magnetic order": "undecided"}, "values": {"magnetic order": "none", "net spin moment": 0.0, "spin moment of Ce": 0.0}}, {"method": "optB86b-vdW", "program": "VASP 6.6.1", "values": {"magnetic order": "none", "net spin moment": 0.0, "spin moment of Ce": 0.0}}, {"method": "optB88-vdW", "program": "VASP 6.6.1", "values": {"magnetic order": "none", "net spin moment": 0.0, "spin moment of Ce": 0.0}}, {"method": "PBE+D3", "program": "our DFT code", "values": {"magnetic order": "none", "net spin moment": 0.0, "spin moment of Ce": 0.0}, "vCPU_hours": 0.24, "longest_run": "Our DFT code, PBE+D3 relaxation (17 atoms, 5×5×5 k-mesh, 5 steps): 42 s on 4 vCPUs (Intel Xeon)"}, {"method": "rev-vdW-DF2", "program": "VASP 6.6.1", "values": {"magnetic order": "none", "net spin moment": 0.0, "spin moment of Ce": 0.0}}, {"method": "revPBE+D3", "program": "our DFT code", "values": {"magnetic order": "none", "net spin moment": 0.0, "spin moment of Ce": 0.0}, "vCPU_hours": 0.21, "longest_run": "Our DFT code, revPBE+D3 single point (34 atoms, 32 k-points, spin-polarised, light settings): 41 s on 4 vCPUs (Intel Xeon)"}, {"method": "rVV10", "program": "VASP 6.6.1", "values": {"magnetic order": "none", "net spin moment": 0.0, "spin moment of Ce": 0.0}}, {"method": "vdW-DF-cx", "program": "VASP 6.6.1", "values": {"magnetic order": "none", "net spin moment": 0.0, "spin moment of Ce": 0.0}}, {"method": "vdW-DF3-opt2", "program": "VASP 6.6.1", "values": {"magnetic order": "none", "net spin moment": 0.0, "spin moment of Ce": 0.0}}], "meta-GGAs": [{"method": "OFR2", "program": "VASP 6.6.1", "values": {"magnetic order": "none", "net spin moment": 0.0, "spin moment of Ce": 0.0}}, {"method": "revTPSS", "program": "VASP 6.6.1", "values": {"magnetic order": "none", "net spin moment": 0.0, "spin moment of Ce": 0.0}}, {"method": "r²SCAN", "program": "our DFT code", "qualified_as": {"magnetic order": "undecided", "net spin moment": "in its own antiferromagnetic order"}, "caution": "Some of these results are doubtful; see the notes after them.", "values": {"magnetic order": "antiferromagnetic", "net spin moment": 0.0, "spin moment of Ce": 0.69}, "vCPU_hours": 4.1, "longest_run": "Our DFT code, r²SCAN single point with band energies (34 atoms, 5×5×5 k-mesh, bands at 32 k-points, spin-polarised): 3.4 min on 16 vCPUs (AMD EPYC)"}, {"method": "r²SCAN+D3", "program": "our DFT code", "qualified_as": {"magnetic order": "undecided", "net spin moment": "in its own antiferromagnetic order"}, "caution": "Some of these results are doubtful; see the notes after them.", "values": {"magnetic order": "antiferromagnetic", "net spin moment": 0.0, "spin moment of Ce": 0.67}, "vCPU_hours": 3.2, "longest_run": "Our DFT code, r²SCAN+D3 relaxation (17 atoms, 6×6×6 k-mesh, spin-polarised, 5 steps): 3.1 min on 16 vCPUs (Intel Xeon)"}, {"method": "r²SCAN+D4", "program": "our DFT code", "qualified_as": {"magnetic order": "undecided", "net spin moment": "in its own antiferromagnetic order"}, "caution": "Some of these results are doubtful; see the notes after them.", "values": {"magnetic order": "antiferromagnetic", "net spin moment": 0.0, "spin moment of Ce": 0.68}, "vCPU_hours": 3.1, "longest_run": "Our DFT code, r²SCAN+D4 single point with band energies (34 atoms, 5×5×5 k-mesh, bands at 23 k-points, spin-polarised): 3.6 min on 16 vCPUs (Intel Xeon)"}, {"method": "r²SCAN+rVV10", "program": "our DFT code", "qualified_as": {"magnetic order": "undecided", "net spin moment": "in its own antiferromagnetic order"}, "caution": "Some of these results are doubtful; see the notes after them.", "values": {"magnetic order": "antiferromagnetic", "net spin moment": 0.0, "spin moment of Ce": 0.67}, "vCPU_hours": 3.6, "longest_run": "Our DFT code, r²SCAN+rVV10 single point (17 atoms, 32 k-points, spin-polarised): 4.2 min on 4 vCPUs (Intel Xeon)"}, {"method": "r²SCAN-L", "program": "VASP 6.6.1", "values": {"magnetic order": "none", "net spin moment": 0.0, "spin moment of Ce": 0.0}}, {"method": "SCAN", "program": "VASP 6.6.1", "qualified_as": {"magnetic order": "undecided", "net spin moment": "in its own antiferromagnetic order"}, "caution": "Some of these results are doubtful; see the notes after them.", "values": {"magnetic order": "antiferromagnetic", "net spin moment": 0.0, "spin moment of Ce": 0.65}}], "functionals with a Hubbard U": [{"method": "PBEsol with its own U and V", "program": "our DFT code", "structure_from": "r²SCAN", "calculation": "linear response for U and V", "magnetic_order_of_its_ground_state": "antiferromagnetic, undecided", "values": {"spin moment of Ce": 0.0}, "vCPU_hours": 8.7, "longest_run": "Our DFT code, PBEsol+U+V self-consistent Hubbard parameters by DFPT with ground states and bands (34 atoms, 3×3×3 k-mesh, 1×1×1 q-mesh, spin-polarised): 16 min on 32 vCPUs (Intel Xeon)"}], "hybrid functionals": [{"method": "B3LYP", "program": "our DFT code", "qualified_as": {"magnetic order": "undecided", "net spin moment": "in its own antiferromagnetic order"}, "values": {"magnetic order": "antiferromagnetic", "net spin moment": 0.0, "spin moment of Ce": 0.94}, "vCPU_hours": 35, "longest_run": "Our DFT code, B3LYP relaxation (34 atoms, 16 k-points, spin-polarised, 6 steps): 17 min on 16 vCPUs (AMD EPYC)"}, {"method": "HSE06", "program": "our DFT code", "qualified_as": {"magnetic order": "undecided", "net spin moment": "in its own antiferromagnetic order"}, "values": {"magnetic order": "antiferromagnetic", "net spin moment": 0.0, "spin moment of Ce": 0.93}, "vCPU_hours": 35, "longest_run": "Our DFT code, HSE06 single point (34 atoms, 16 k-points, spin-polarised): 42 min on 16 vCPUs (Intel Xeon)"}, {"method": "HSE06+D3", "program": "our DFT code", "qualified_as": {"magnetic order": "undecided", "net spin moment": "in its own antiferromagnetic order"}, "values": {"magnetic order": "antiferromagnetic", "net spin moment": 0.0, "spin moment of Ce": 0.9}, "vCPU_hours": 30, "longest_run": "Our DFT code, HSE06+D3 relaxation (34 atoms, 16 k-points, spin-polarised, 5 steps): 27 min on 16 vCPUs (Intel Xeon)"}, {"method": "HSEsol", "program": "our DFT code", "qualified_as": {"magnetic order": "undecided", "net spin moment": "in its own antiferromagnetic order"}, "values": {"magnetic order": "antiferromagnetic", "net spin moment": 0.0, "spin moment of Ce": 0.9}, "vCPU_hours": 42, "longest_run": "Our DFT code, HSEsol single point with band energies (34 atoms, 3×3×3 k-mesh, bands at 4 k-points, spin-polarised): 38 min on 32 vCPUs (Intel Xeon)"}, {"method": "PBE0", "program": "our DFT code", "qualified_as": {"magnetic order": "undecided", "net spin moment": "in its own antiferromagnetic order"}, "values": {"magnetic order": "antiferromagnetic", "net spin moment": 0.0, "spin moment of Ce": 0.92}, "vCPU_hours": 29, "longest_run": "Our DFT code, PBE0 relaxation (34 atoms, 16 k-points, spin-polarised, 5 steps): 14 min on 16 vCPUs (AMD EPYC)"}, {"method": "r²SCAN0", "program": "our DFT code", "qualified_as": {"magnetic order": "undecided", "net spin moment": "in its own antiferromagnetic order"}, "values": {"magnetic order": "antiferromagnetic", "net spin moment": 0.0, "spin moment of Ce": 0.96}, "vCPU_hours": 35, "longest_run": "Our DFT code, r²SCAN0 relaxation (34 atoms, 16 k-points, spin-polarised, 5 steps): 23 min on 16 vCPUs (Intel Xeon)"}, {"method": "r²SCANh", "program": "our DFT code", "qualified_as": {"magnetic order": "undecided", "net spin moment": "in its own antiferromagnetic order"}, "values": {"magnetic order": "antiferromagnetic", "net spin moment": 0.0, "spin moment of Ce": 0.87}, "vCPU_hours": 43, "longest_run": "Our DFT code, r²SCANh relaxation (34 atoms, 16 k-points, spin-polarised, 4 steps): 57 min on 16 vCPUs (Intel Xeon)"}]}, "without_a_value": [{"methods": ["r²SCAN in ABINIT"], "why": "Our set-up doesn't run it."}, {"methods": ["linear response for U and V in r²SCAN"], "why": "It ran, and gave no value of this that we count."}], "notes_on_the_results": {"notes_on_several_methods": [{"methods": ["r²SCAN", "r²SCAN+D3", "r²SCAN+D4", "r²SCAN+rVV10", "SCAN"], "note": "In our runs on such 4f spins, the parallel order and the best opposed one mostly lie within a few meV, so a difference this large probably comes from another filling of the 4f orbitals. It isn't counted as a coupling of the spins, and the order is in doubt."}]}}